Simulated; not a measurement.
{"formula": "MgGe2Se3", "space_group": "Immm", "property": "relaxed structure and formation energy", "method": {"name": "r²SCAN", "program": "dft", "known_error": "On compounds other than oxides and halides in our tests, it missed measured formation enthalpies by 0.06 eV per atom and volumes by 1.6% on average. Its competing phases and elements may have used any of our builds. Put on one zero, their energies agreed within 0.13 meV per atom in nine of ten, but about one magnetic run in fifty ended in another state."}, "notes": ["A learned potential took the relaxation's first steps, and DFT finished it. No distortion of lower symmetry was looked for, except any that an order of spins or orbitals brings, so the crystal may be unstable against one.", "The hull is built from a list of measured and predicted phases of these elements, in the same method. Most of those were relaxed by a learned potential and then loosely by DFT, which in a few left the potential's cell as it was.", "A label such as Se1 counts that element's sites, in the structure's order.", "The formation energy is relative to hcp Mg, diamond Ge and trigonal Se.", "Our list of phases has no other structure of this formula, so none was compared."], "caution": "Some of these results are doubtful; see the notes after them.", "structure": {"cell": {"a": 3.962, "b": 5.588, "c": 11.849}, "sites": [["Mg", "2a", 0, 0, 0], ["Ge", "4i", 0, 0, 0.335], ["Se", "2d", 0.5, 0, 0.5], ["Se", "4j", 0.5, 0, 0.1613]], "relaxed_in": "r²SCAN", "before_relaxation": {"source": "a calculated one from the Alexandria database", "space_group": "Immm", "cell": {"a": 3.994, "b": 5.62, "c": 11.92}, "sites": [["Mg", "2a", 0, 0, 0], ["Ge", "4i", 0, 0, 0.3353], ["Se", "2d", 0.5, 0, 0.5], ["Se", "4j", 0.5, 0, 0.1609]]}}, "values": {"formation_energy_eV_per_atom": -0.552, "energy_above_hull_meV_per_atom": 106, "cohesive_energy_eV_per_atom": 3.39, "band_gap_eV": 0.69, "gap_is_direct": false, "least_direct_gap_eV": 0.81, "density_g_per_cm3": 5.15, "volume_Å3_per_atom": 21.86, "magnetic_order": "none", "dimensions_of_bonding": 3, "is_polar": false, "nearest_neighbours_Å": {"Mg–Se": 2.75, "Ge–Se": 2.78}, "neighbours": {"Mg": "6 Se (4 at 2.75 and 2 at 2.79 Å) [MgSe₆ octahedron]", "Ge": "6 Se (2 at 2.78, 2 at 2.79 and 2 at 2.86 Å) [GeSe₆ octahedron]", "Se1": "4 Ge at 2.78 Å and 2 Mg at 2.79 Å", "Se2": "2 Mg at 2.75 Å and 4 Ge (2 at 2.79 and 2 at 2.86 Å)"}, "shortest_distances_of_other_pairs_Å": {"Ge–Ge": 3.91, "Mg–Ge": 3.94, "Mg–Mg": 3.96}, "lowest_mixture_of_other_formulas": [{"formula": "Mg2GeSe4", "space_group": "Pnma", "share_of_atoms": 0.583, "formation_energy_eV_per_atom": -0.992, "structure_is_from": "the Materials Project"}, {"formula": "GeSe2", "space_group": "P2_1/c", "share_of_atoms": 0.25, "formation_energy_eV_per_atom": -0.317, "structure_is_from": "the Materials Project"}, {"formula": "Ge", "share_of_atoms": 0.167}], "energy_above_that_mixture_meV_per_atom": 106}, "notes_on_the_results": {"notes": ["With a gap as narrow as this crystal's, r²SCAN can put the wrong valley lowest, as it does in Ge.", "Through its 6 Se, Mg shares edges with 2 Mg and 10 Ge, and corners with 2 Mg (Mg–Se–Mg 180°) and 4 Ge. Through its 6 Se, Ge shares edges with 5 Mg and 7 Ge, and corners with 2 Mg and 4 Ge (Ge–Se–Ge 178 to 180°).", "No moments survive from a start with parallel spins.", "The band gap is indirect, from a point near k = (0, 0.58, 0) to the zone-boundary point k = (0.5, 0.5, 0). The least direct gap lies at a point near k = (0, 0.57, 0.05). Here k is in the reciprocal axes of the conventional cell.", "At its size, the gap in r²SCAN is typically 20 to 40% too narrow, by our tests, and can be under half the real one."]}, "run_times": {"relaxation_and_ground_state": ["The learned potential PET-MAD, first guess at the structure, which DFT may not use (6 atoms): 11 s on 4 vCPUs (AMD EPYC).", "r²SCAN single point (6 atoms, 64 k-points, spin-polarised): 8 s on 4 vCPUs (AMD EPYC).", "r²SCAN relaxation, 2 runs (6 atoms): 7 s (135 k-points, 6 steps) and 19 s (320 k-points, 5 steps) on 4 vCPUs (AMD EPYC).", "r²SCAN single point with band energies, 5 runs (6 atoms, 200 k-points): from 4 s (bands at 10 k-points) to 19 s (bands at 175 k-points) on 4 vCPUs (AMD EPYC), summing to 48 s.", "Together these used 6.2 vCPU-minutes."]}}